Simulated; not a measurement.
{"formula": "Bi2FeTiO6", "space_group": "P1", "property": "magnetic ground state among collinear orders", "method": {"name": "r²SCAN+U (U = 2.5 eV on Fe and 1.4 eV on Ti)", "program": "dft", "known_error": "On oxides and halides with a U in our tests, it told rightly whether a magnet has a net moment or is an antiferromagnet in 158 of 184, missed measured ordered moments by 0.3 μB on average, and gave an order to 10 of 11 that really have none. Its competing phases and elements may have used one too. Put on one zero, their energies agreed within 0.13 meV per atom in nine of ten, but about one magnetic run in fifty ended in another state."}, "notes": ["The moments are spins alone, and a site's is that within a sphere whose radius is about 0.4 of its atom's shortest bond.", "A label such as O4 counts that element's sites, in the structure's order.", "The values with spin–orbit coupling rest on a further run, with no atom moved and the spins started along c. All the others leave it out.", "In our tests on oxides, the gap in r²SCAN with a U missed measured ones by 0.5 eV on average, and was about as often too wide as too narrow.", "With spin–orbit coupling a gap in r²SCAN+U is usually too narrow, so it needn't be nearer the real one than the gap without.", "With a U, an order of the d orbitals can distort a crystal far more than it really does."], "caution": "Some of these results are doubtful; see the notes after them.", "values": {"magnetic_order": "antiferromagnetic", "kind_of_order_is_decided_in_this_method": true, "net_moment_μB_per_formula_unit": 0.0, "site_moments_μB": {"Fe": [3.38, -3.38], "O4": [0.03, -0.03], "O1": [0.04, -0.04]}, "with_spin_orbit": {"sizes_of_spin_moments_μB": {"Fe": 3.38}}, "without_it_on_the_same_k_points": {"sizes_of_spin_moments_μB": {"Fe": 3.38}}, "list_of_orders": [{"order": "the ground state's order (spins opposed in all of the Fe–Fe pairs at 5.58 Å and all at 5.65 Å)", "energy_meV_per_magnetic_atom": -1.5}, {"order": "spins opposed in all of the Fe–Fe pairs at 5.58 Å and half at 5.65 Å", "energy_meV_per_magnetic_atom": -1.5}, {"order": "spins opposed in none of the Fe–Fe pairs at 5.58 Å and half at 5.65 Å", "energy_meV_per_magnetic_atom": -1.1}, {"order": "spins opposed in all of the Fe–Fe pairs at 5.58 Å and none at 5.65 Å", "energy_meV_per_magnetic_atom": -0.7}, {"order": "parallel spins", "energy_meV_per_magnetic_atom": 0}]}, "structure": {"cell": {"a": 5.575, "b": 5.648, "c": 5.658, "alpha": 92.71, "beta": 118.37, "gamma": 118.22}, "sites": [["Bi", "1a", 0, 0, 0], ["Bi", "1a", 0.0176, 0.5134, 0.508], ["Fe", "1a", 0.4565, 0.2314, 0.674], ["Ti", "1a", 0.4457, 0.7281, 0.164], ["O", "1a", 0.3072, 0.3964, 0.8501], ["O", "1a", 0.3477, 0.4745, 0.3561], ["O", "1a", 0.47, 0.0343, 0.3543], ["O", "1a", 0.4699, 0.9193, 0.8536], ["O", "1a", 0.901, 0.8903, 0.3372], ["O", "1a", 0.9512, 0.5729, 0.8694]], "relaxed_in": "r²SCAN+U (U = 2.5 eV on Fe and 1.4 eV on Ti)", "starting_structure": "a calculated one from the Materials Project"}, "ground_state": {"method": "r²SCAN+U", "program": "dft", "energy_above_hull_meV_per_atom": 39}, "notes_on_the_results": {"notes": ["By their coarse meshes of k-points, the list's energies can be several meV off.", "The crystal's relaxation began in space group R3 with 10 atoms in the primitive cell, and didn't keep that symmetry.", "Spins are opposed in all of the Fe–Fe pairs at 5.58 Å and in all at 5.65 Å. The spins form alternating (−1 1 1) layers, 3.9 Å apart.", "This is the lowest state found from nine collinear starts. The list's distances and energies, per Fe, are from rougher runs with fewer k-points, on the structure relaxed from parallel spins. With the full k-points, and relaxed only where that promised a gain, this state lies 1.5 meV per Fe below parallel spins. Relaxing this order promised next to no gain, so its structure is the one to which the parallel start relaxed. The list leaves out further states, from −0.5 up.", "The electrons with a U may settle in several states, and this is the lowest that a search found in this cell. The orbitals with a U have less symmetry than the starting structure, and the atoms were free to follow."]}}